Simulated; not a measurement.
{"formula": "FePtO2", "space_group": "R-3m", "property": "altermagnetism and spin splitting", "method": {"name": "r²SCAN+U (U = 2.5 eV on Fe)", "program": "dft", "known_error": "Its classing of a given order agreed with a second analysis for all 137 antiferromagnets in our tests, so it is as sure as the calculated order and structure."}, "notes": ["These values belong to the calculated collinear order, which may well not be the real one, and another order would have others.", "The values leave out spin–orbit coupling.", "The remaining notes are on the crystal's structure and ground state.", "r²SCAN+U can choose the wrong magnetic order, or give one to a crystal that really has none."], "caution": "The crystal's structure or ground state is in some doubt; see the notes after the results.", "structure": {"cell": {"a": 2.959, "c": 18.379}, "sites": [["Fe", "3a", 0, 0, 0], ["Pt", "3b", 0, 0, 0.5], ["O", "6c", 0, 0, 0.3907]], "relaxed_in": "r²SCAN+U (U = 2.5 eV on Fe)", "starting_structure": "a calculated one from the Open Quantum Materials Database"}, "values": {"is_altermagnet": false, "largest_spin_moment_within_a_sphere_μB": 3.92}, "ground_state": {"method": "r²SCAN+U", "program": "dft", "energy_above_hull_meV_per_atom": 72, "magnetic_order": "antiferromagnetic"}, "notes_on_the_results": {"notes": ["In the calculated order, spins are opposed in 2/3 of the Fe–Fe pairs at 2.96 Å. The real crystal's pattern can be another.", "It isn't an altermagnet, since a translation takes one spin's atoms to the other's, which makes the two spins' bands the same at every k-point. None of the orders that were searched is one.", "The remaining notes are on the crystal's structure and ground state.", "In its magnetic order, a distortion strains the crystal by up to 0.3% and shifts atoms by up to 0.01 Å, which is averaged out in the structure that is given.", "The crystal comes out as a metal with its U, which suits insulators: a U favours moments, and an order of charges or orbitals that would open a gap can be missed."]}}